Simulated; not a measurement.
{"formula": "Cr3B4", "space_group": "Immm", "property": "relaxed structure and ground state", "method": {"name": "r²SCANh", "program": "dft", "in_general": "The crystal is relaxed with density functional theory in a plane-wave PAW code, using r²SCANh, a hybrid of r²SCAN with a tenth of exact exchange, with spin. DFT starts from a learned potential's guess (PET-MAD or PET-OMat) where that lies near the starting structure, and from the starting structure too where the guess goes far. A few collinear magnetic orders are tried wherever a moment survives, and the relaxation keeps the starting symmetry unless such an order lowers it. All this is at 0 K, for perfectly ordered crystals, without zero-point energy, spin–orbit coupling, a Hubbard U or long-range dispersion forces. Here r²SCAN relaxes each crystal first and searches its magnetic orders. r²SCANh then relaxes it again on a coarser k-mesh, and its energy is corrected to the usual mesh by the change that r²SCAN shows between the two. That leaves an error of about 2 meV per atom in an insulator, and up to 20 in a metal. Where both functionals give a crystal no moments and a gap of over 0.15 eV, and r²SCAN shows that the coarser mesh displaces its structure, that is corrected in the same way.", "caveats": ["In a magnetic alloy or element, r²SCANh has several states of the d orbitals, and one of lower symmetry may lie below this one. In our tests in HSE06 one did in four of eight such metals, by 0.04 to 0.21 eV per atom. Opposed spins can themselves lower the symmetry and reach such a state, so the difference between the two orders may be off by as much."]}, "notes": ["In a magnetic alloy or element, r²SCANh has several states of the d orbitals, and one of lower symmetry may lie below this one. In our tests in HSE06 one did in four of eight such metals, by 0.04 to 0.21 eV per atom. Opposed spins can themselves lower the symmetry and reach such a state, so the difference between the two orders may be off by as much.", "r²SCANh began from r²SCAN's result, and ran on a coarser k-mesh. Its energy is corrected to the usual mesh by the change that r²SCAN shows between the two, which in a metal leaves it uncertain by 5 to 20 meV per atom."], "values": {"volume_Å3_per_atom": 8.37, "density_g_per_cm3": 5.65, "formation_energy_eV_per_atom": -0.28, "band_gap_eV": 0.0, "magnetic_order": "antiferromagnetic", "net_spin_moment_μB_per_formula_unit": 0.0, "largest_atomic_spin_moment_μB": 2.08}, "structure": {"cell": {"a": 2.92, "b": 3.108, "c": 12.915}, "sites": [["Cr", "2a", 0, 0, 0], ["Cr", "4j", 0.5, 0, 0.1853], ["B", "4i", 0, 0, 0.434], ["B", "4j", 0.5, 0, 0.3603]], "relaxed_in": "r²SCANh", "starting_structure": "a measured one from the Crystallography Open Database", "before_relaxation": {"space_group": "Immm", "cell": {"a": 2.952, "b": 2.986, "c": 13.02}, "sites": [["Cr", "2a", 0, 0, 0], ["Cr", "4j", 0.5, 0, 0.1861], ["B", "4i", 0, 0, 0.4351], ["B", "4j", 0.5, 0, 0.3607]]}}, "measured": ["Measured at an unlisted temperature: a = 2.952 Å, b = 2.986 Å and c = 13.020 Å (Acta Chemica Scandinavica, 1961; COD 1511725). The relaxed volume is 2.1% larger. In the measured cell, the relaxed fractional coordinates put every atom within 0.02 Å of its measured place."], "notes_on_the_results": {"notes": ["Relaxed Cr₃B₄: space group Immm, 7 atoms in the primitive cell, 8.37 Å³ per atom, 5.65 g/cm³", "Neighbours: Cr1 has 12 B (8 at 2.30 and 4 at 2.38 Å) and 6 Cr (4 at 2.80 and 2 at 2.92 Å). Cr2 has 7 B (2 at 2.19, 4 at 2.21 and 1 at 2.26 Å) and 8 Cr (4 at 2.71, 2 at 2.80 and 2 at 2.92 Å). B1 has 3 B (1 at 1.70 and 2 at 1.74 Å) and 6 Cr (2 at 2.19 and 4 at 2.30 Å). B2 has 2 B at 1.74 Å (114° apart) and 7 Cr (4 at 2.21, 1 at 2.26 and 2 at 2.38 Å).", "Formation energy: −0.280 eV per atom, from antiferromagnetic bcc Cr (space group Im-3m) and α-rhombohedral B (space group R-3m).", "Magnetism: antiferromagnetic, with no net moment. Spins are opposed in half of the Cr2–Cr2 pairs at 2.71 Å and in half of the Cr1–Cr2 pairs at 2.80 Å. The moments within atomic spheres, whose radii are about 0.4 of each atom's shortest bond and so grow with it, are Cr1 ±1.62, Cr2 ±2.08, B1 ±0.05, B2 ±0.06 μB. r²SCAN searched the magnetic orders from 24 collinear starts, and its best with opposed spins was then relaxed in r²SCANh, as were parallel spins. In r²SCANh it lies 115 meV per Cr below them, give or take 47 on these k-meshes. In r²SCAN itself, the best order with opposed spins lies 28 meV per Cr below parallel spins.", "This order strains the crystal by up to 0.6% and shifts atoms by up to 0.02 Å, which is averaged out in the structure above.", "r²SCAN had relaxed the crystal to 8.20 Å³ per atom.", "Band gap (r²SCANh): none, so it is a metal."]}, "run_times": {"this_calculation": ["r²SCAN single point, 18 runs: from 4 s (7 atoms, 200 k-points, spin-polarised) to 28 s (7 atoms, 512 k-points, spin-polarised, light settings) on 4 vCPUs, summing to 2.8 min.", "r²SCAN single point, 11 runs (spin-polarised): from 4 s to 14 s (both of those: 14 atoms, 288 k-points, light settings) on 16 vCPUs, summing to 78 s.", "r²SCAN single point (14 atoms, 756 k-points, spin-polarised): 3 s on one H100 GPU.", "r²SCAN relaxation, 4 runs (spin-polarised): from 6 s (7 atoms, 675 k-points, 7 steps) to 12 s (14 atoms, 288 k-points, 9 steps) on 16 vCPUs (AMD EPYC), summing to 33 s.", "r²SCAN relaxation, 2 runs (14 atoms, 405 k-points, spin-polarised): 4 s (7 steps) and 6 s (14 steps) on one H100 GPU.", "r²SCAN relaxation (7 atoms, 675 k-points, 7 steps): 15 s on 4 vCPUs (Intel Xeon).", "r²SCAN single point, 4 runs (spin-polarised, light settings): from 18 s to 99 s (both of those: 7 atoms, 576 k-points) on 4 vCPUs, summing to 3.9 min.", "r²SCAN single point, 2 runs (14 atoms, 288 k-points, spin-polarised, light settings): 10 to 54 s each on 16 vCPUs.", "r²SCAN relaxation (7 atoms, 576 k-points, spin-polarised, 11 steps): 7.1 min on 4 vCPUs (Intel Xeon 6975P-C).", "r²SCANh single point, 6 runs (spin-polarised): from 1.8 min (7 atoms, 200 k-points) to 4.3 min (14 atoms, 100 k-points) on 16 vCPUs (AMD EPYC), summing to 16 min.", "r²SCANh relaxation, 2 runs (spin-polarised, 5 steps): 4.5 min (7 atoms, 200 k-points) and 6.3 min (14 atoms, 100 k-points) on 16 vCPUs (AMD EPYC).", "Together these used 8.8 vCPU-hours and 14 s of an H100."]}}